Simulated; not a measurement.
{"formula": "Sc4SnSbN2", "space_group": "P-6m2", "property": "Bader charges", "method": {"name": "r²SCAN, with Bader's analysis of the density", "program": "our DFT code", "known_error": "In our tests on over 100 crystals, our DFT code's and VASP's mean charges of an element differed by 0.01 e in the median, and by about 0.3 e at most, in perchlorates, where our DFT code's match a calculation with all the electrons."}, "notes": ["A Bader charge is not an oxidation state: in a salt it's usually smaller, and in an alloy it also counts how the atoms share the space.", "Our own script averages the atoms' charges, and gives any maximum of the density on a bond between two like atoms of a non-metal or metalloid to those atoms.", "Electrons between the atoms, as in an electride, count as an atom's unless the density has a maximum there.", "The values leave out spin–orbit coupling."], "structure": {"cell": {"a": 3.318, "c": 14.183}, "sites": [["Sc", "2g", 0, 0, 0.3352], ["Sc", "2h", "1/3", "2/3", 0.1698], ["Sn", "1a", 0, 0, 0], ["Sb", "1d", "1/3", "2/3", 0.5], ["N", "2i", "2/3", "1/3", 0.2533]], "relaxed_in": "r²SCAN", "starting_structure": "a calculated one from the Open Quantum Materials Database"}, "values": {"mean_charges_e": {"Sc": 1.58, "Sn": -1.14, "Sb": -1.09, "N": -2.05}, "mean_basin_volumes_Å3": {"Sc": 10.8, "Sn": 31.2, "Sb": 30.1, "N": 15.4}}, "ground_state": {"method": "r²SCAN", "program": "our DFT code", "energy_above_hull_meV_per_atom": 138, "magnetic_order": "none"}, "run_times": {"this_property": ["Our DFT code, r²SCAN single point with Bader charges (8 atoms, 900 k-points): 50 s on 4 vCPUs (Intel Xeon)."]}}